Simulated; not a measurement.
{"formula": "KAu2O4", "space_group": "I4_1/a", "property": "phonon spectrum", "method": {"name": "harmonic phonons by finite displacements in r²SCAN", "program": "The DFT code for the forces and phonopy 4.13 for the interpolation, with our own scripts for the force constants and sums", "known_error": "In our tests on crystals that r²SCAN makes magnetic metals, the highest optical frequency at Γ, without any longitudinal shift, was typically 4% from the measured one and at worst 19% (12 crystals), but it gave a stable ferromagnet (hcp Co) a large imaginary mode in two programs."}, "notes": ["The force constants are from frozen waves at 4 distinct wavevectors, on a superlattice that is at least 13 Å across.", "The electrons are smeared by 0.15 eV, which weakens any anomaly that comes from the Fermi surface.", "The sums over the modes are given whether or not the crystal survives to each temperature, and leave out anharmonicity, thermal expansion, the electrons' part and the spins' part.", "The k-points can move a metal's low modes far: in our tests a denser mesh raised one by half in one metal, and made a large imaginary one real in another.", "The spectrum is that of this magnetic state, and weak moments that the real metal lacks could hide an instability.", "An instability that the Fermi surface causes between the calculated wavevectors could be missed, as could a weak one to a uniform strain.", "The Debye temperature is that of a Debye spectrum with the same mean frequency, and can lie far from the usual one, which rests on the sound waves.", "The dispersion's lines are in the reciprocal axes of the conventional cell, and run from Γ up to the wave that doubles the primitive cell. A point with * is interpolated, which is least sure for the lowest branches, and can make a real mode imaginary.", "Wavevectors q are in the reciprocal axes of the conventional cell.", "The values leave out spin–orbit coupling.", "The remaining notes are on the crystal's structure and ground state.", "Without a U, r²SCAN can turn an insulating oxide or halide with moments into a metal.", "r²SCAN can give a metal moments that are too large, or that the real one lacks, and can choose the wrong order."], "caution": "Some of these results are doubtful; see the notes after them.", "values": {"has_imaginary_modes": false, "highest_frequency_cm-1": 673, "optical_frequencies_at_gamma_cm-1": [89, 99, 113, 113, 116, 126, 126, 128, 130, 130, 134, 136, 151, 196, 196, 196, 196, 219, 243, 318, 319, 319, 335, 402, 424, 424, 466, 554, 569, 569, 582, 616, 632, 632, 647, 653, 660, 660, 673], "frequencies_at_zone_boundary_cm-1": {"q = (1/2, 0, 1/2)": [48, 51, 54, 79, 82, 87, 103, 111, 115, 121, 124, 132, 134, 138, 141, 155, 182, 182, 212, 224, 251, 257, 268, 272, 318, 327, 412, 434, 466, 483, 492, 511, 565, 574, 600, 600, 614, 633, 638, 648, 656, 667], "q = (0, 0, 1)": [49, 49, 73, 73, 73, 73, 105, 105, 119, 119, 120, 120, 142, 142, 157, 157, 171, 171, 244, 244, 257, 257, 270, 270, 274, 274, 456, 456, 475, 475, 505, 505, 507, 507, 585, 585, 609, 609, 627, 627, 645, 645], "q = (1/2, 1/2, 0)": [49, 49, 72, 72, 78, 78, 113, 113, 115, 115, 129, 129, 130, 130, 148, 148, 189, 189, 214, 214, 256, 256, 271, 271, 321, 321, 415, 415, 485, 485, 497, 497, 573, 573, 602, 602, 619, 619, 644, 644, 663, 663]}, "dispersion_cm-1": {"(ζ, 0, 0)": {"ζ = 0": [0, 0, 0, 89, 99, 113, 113, 116, 126, 126, 128, 130, 130, 134, 136, 151, 195, 195, 196, 196, 219, 243, 318, 319, 319, 335, 402, 424, 424, 466, 554, 569, 569, 582, 616, 632, 632, 647, 653, 660, 660, 673], "ζ = 1/2*": [36, 49, 58, 70, 88, 90, 101, 105, 117, 120, 121, 121, 136, 136, 148, 173, 181, 196, 206, 219, 228, 239, 300, 300, 305, 313, 414, 437, 446, 466, 533, 536, 551, 557, 601, 608, 621, 636, 638, 639, 652, 659], "ζ = 1": [49, 49, 73, 73, 73, 73, 105, 105, 119, 119, 120, 120, 142, 142, 157, 157, 171, 171, 244, 244, 257, 257, 270, 270, 274, 274, 456, 456, 475, 475, 505, 505, 507, 507, 585, 585, 609, 609, 627, 627, 645, 645]}, "(ζ, ζ, 0)": {"ζ = 0": [0, 0, 0, 89, 99, 113, 113, 116, 126, 126, 128, 130, 130, 134, 136, 151, 195, 195, 196, 196, 219, 243, 318, 319, 319, 335, 402, 424, 424, 466, 554, 569, 569, 582, 616, 632, 632, 647, 653, 660, 660, 673], "ζ = 1/4*": [24, 37, 50, 77, 95, 97, 108, 110, 117, 119, 124, 124, 134, 137, 144, 167, 182, 196, 199, 214, 231, 235, 302, 306, 320, 327, 406, 422, 445, 465, 536, 545, 572, 573, 608, 620, 623, 641, 646, 647, 661, 667], "ζ = 1/2": [49, 49, 72, 72, 78, 78, 113, 113, 115, 115, 129, 129, 130, 130, 148, 148, 189, 189, 214, 214, 256, 256, 271, 271, 321, 321, 415, 415, 485, 485, 497, 497, 573, 573, 602, 602, 619, 619, 644, 644, 663, 663]}, "(0, 0, ζ)": {"ζ = 0": [0, 0, 0, 89, 99, 113, 113, 116, 126, 126, 128, 130, 130, 134, 136, 151, 195, 195, 196, 196, 219, 243, 318, 319, 319, 335, 402, 424, 424, 466, 554, 569, 569, 582, 616, 632, 632, 647, 653, 660, 660, 673], "ζ = 1/2*": [31, 31, 74, 74, 88, 88, 94, 110, 122, 122, 122, 127, 130, 134, 134, 182, 182, 188, 221, 221, 222, 239, 294, 302, 302, 314, 426, 435, 435, 476, 537, 544, 544, 544, 605, 605, 611, 637, 640, 647, 655, 655], "ζ = 1": [49, 49, 73, 73, 73, 73, 105, 105, 119, 119, 120, 120, 142, 142, 157, 157, 171, 171, 244, 244, 257, 257, 270, 270, 274, 274, 456, 456, 475, 475, 505, 505, 507, 507, 585, 585, 609, 609, 627, 627, 645, 645]}}, "density_of_states": {"bin_width_cm-1": 40, "percent_of_modes": [2, 9, 12, 14, 6, 7, 4, 6, 2, 0, 5, 4, 4, 4, 5, 9, 8]}, "mean_frequency_cm-1": 313, "mean_frequency_by_element_cm-1": {"K": 127, "Au": 154, "O": 439}, "debye_temperature_of_the_mean_frequency_K": 601, "widest_gap_cm-1": 67, "branch_groups": [{"branches": 26, "range_cm-1": [0, 335], "kinetic_energy_percent": {"Au": 43, "O": 34, "K": 23}}, {"branches": 16, "range_cm-1": [402, 673], "kinetic_energy_percent": {"O": 95}}], "zero_point_energy_meV_per_atom": 58.2, "vibrational_free_energy_meV_per_atom": {"50 K": 58, "100 K": 55, "200 K": 41, "298 K": 20, "600 K": -84, "1000 K": -278}, "vibrational_entropy_J_per_K_mol_atoms": {"50 K": 2.9, "100 K": 8.2, "200 K": 17.5, "298 K": 24.8, "600 K": 40.1, "1000 K": 52.3}, "isochoric_heat_capacity_J_per_K_mol_atoms": {"50 K": 5.2, "100 K": 10.4, "200 K": 16.5, "298 K": 19.9, "600 K": 23.4, "1000 K": 24.3}, "isochoric_specific_heat_at_298_K_J_per_g_K": 0.28, "mean_on_site_force_constant_N_per_m": {"K": 39, "Au": 488, "O": 212}, "rms_displacement_along_one_axis_at_298_K_Å": {"K": 0.127, "Au": 0.085, "O": 0.109}, "rms_displacement_along_one_axis_at_0_K_Å": {"K": 0.06, "Au": 0.03, "O": 0.058}, "rms_displacement_by_axis_at_298_K_Å": {"K": {"c": 0.122, "perpendicular to c": 0.129}, "Au": {"c": 0.067, "perpendicular to c": 0.093}, "O": {"c": 0.088, "perpendicular to c": 0.118}}}, "structure": {"origin_choice": 2, "cell": {"a": 6.518, "c": 10.119}, "sites": [["K", "4a", 0, 0.25, 0.125], ["Au", "8d", 0, 0, 0.5], ["O", "16f", 0.147, 0.0056, 0.3298]], "relaxed_in": "r²SCAN", "starting_structure": "a calculated one from the Alexandria database"}, "ground_state": {"method": "r²SCAN", "program": "dft", "energy_above_hull_meV_per_atom": 0, "magnetic_order": "ferromagnetic", "kind_of_order_is_decided_in_this_method": false}, "notes_on_the_results": {"notes": ["The zone's boundary is listed only where a wave doubles the cell. The softest mode there has 84% of its kinetic energy on Au and 14% on O.", "It's calculated as a metal, without LO–TO splitting, so if the real crystal has a gap, the top of each band of modes may be too low.", "The forces are those of its calculated ferromagnetic order at 0 K.", "The remaining notes are on the crystal's structure and ground state.", "The magnetic order is undecided, since the lowest states are too close to rank with confidence."]}, "run_times": {"this_property": ["r²SCAN single point, 56 runs (spin-polarised): from 9 s (14 atoms, 6×6×6 k-mesh) to 3.1 min (28 atoms, 108 k-points) on 16 vCPUs, summing to 88 min.", "phonopy, phonon spectrum and thermal properties from given force constants (14 atoms): 2 s on 4 vCPUs (AMD EPYC).", "phonopy, phonon density of states from given force constants (14 atoms): 1 s on 4 vCPUs (AMD EPYC).", "phonopy, phonon dispersion from given force constants (14 atoms): 1 s on 4 vCPUs (AMD EPYC).", "Together these used 24 vCPU-hours."]}}